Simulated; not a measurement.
{"property": "capture of carriers at a defect's level", "host": "β-Si₃N₄", "formula": "Si3N4", "space_group": "P6_3/m", "defect": "Zr on a site of Si", "symbol": "Zr_Si", "level": "(-1/-2)", "series": ["Capture at the levels of Zr_Si in β-Si₃N₄", "Capture at the (-1/-2) level of Zr_Si in β-Si₃N₄, alone and with a neighbouring defect", "Capture at the (-1/-2) level of defects on a site of Si in β-Si₃N₄", "Capture at the (-1/-2) level of Zr on a cation's site, in several hosts"], "method": "Every value is calculated by DFT, and not measured, in our plane-wave PAW DFT code. Each is under its method's name: the screened hybrid HSE06; DD-r²SCAN, which is r²SCAN with a share of 1/ε∞ = 0.248 of unscreened exact exchange; the middle-range hybrid HISS; or plain r²SCAN, whose gap is too narrow. The cell has 168 sites, on r²SCAN's lattice, with one mean-value k-point and smooth cutoffs centred on 480 eV (HSE06 and HISS) and 510 eV (DD-r²SCAN and r²SCAN). Each charge's start came from a search of many sites, shapes and spins in r²SCAN and HSE06, on an earlier build. HSE06 relaxed those starts. To find two states that a downhill path joins, one charge's structure is then given the other charge and relaxed. Each method relaxed both states at those spins, and followed each along the line through the minima, with closed shells kept unpolarised. Lower electronic states were searched for at both minima's structures, and not at the other points. The points take a looser SCF tolerance than the default, which moved a test's energy by under 0.2 meV. Where the carrier leaves its orbital on the defect, the difference of the two curves is extended as a straight line. Levels have Kumagai and Oba's correction (Phys. Rev. B 89, 195205), and count from that method's own band edges. The ions beyond the cell are added, as a second vibration that a point charge displaces, to the relaxation energies, Huang–Rhys factors, light, barriers and cross-sections. Cross-sections follow Alkauskas, Yan and Van de Walle (Phys. Rev. B 90, 075202), on each method's anharmonic curves. All take HSE06's electron–phonon coupling with the bands within 26 meV of the edge, uncorrected for the cell's charge, and a point charge's Sommerfeld factor at HSE06's harmonic mean mass. That analysis is by our own code. There is no spin–orbit coupling, dispersion term, vibrational entropy or narrowing of the gap by vibrations.", "lab_check": {"result": "This kind missed most of the marks that were set before it was compared with measurements. Only its levels passed. The figures are HSE06's, mostly for Si, Ge and GaN, and no gate oxide or silicon nitride was checked.", "levels": "Passed in HSE06 and DD-r²SCAN, and missed in the other two. 55 of 57 were found, and missed by 0.13 eV on average (10% of the gap), and by up to 0.67. DD-r²SCAN's missed by 0.13, HISS's by 0.18 and r²SCAN's by 0.28. Differences within a host missed by 0.14 eV, which is 90% of their mean size, though those over 0.2 eV had the right sign in 93% of pairs. The only three in oxides (Ga₂O₃ and ZnO) were all about 0.4 eV too shallow (34 to 71% of their depth). HSE06's gaps of GaN and AlN are 8% too narrow, and the other hybrids' 5 to 16% too wide. Oxides' gaps may be further off.", "relaxation_energies": "Missed. 20 were too large by 0.17 eV on average (53% of the measured mean), as an offset and not a factor, and the other hybrids' were larger still. In GaN about 0.07 eV of that comes from how the measured ones are defined. Changes within a host were good to 28%, and those over 0.1 eV had the right sign in 96% of pairs. Ten phonon energies were 37% too low, largely as they leave out the ions beyond the cell.", "light": "Missed. All 16 energies were too low, by 0.45 eV on average (17%; DD-r²SCAN's missed by 12% and HISS's by 11%) and by up to 1.3 in ZnO, though changes over 0.2 eV within a host all had the right sign. Ten widths in GaN were within 11% on average, but their order was unreliable.", "cross_sections": "Missed badly. 30 of 44 got a value. The 16 that release under three times their relaxation energy were off by a median factor of 10, and by up to 10⁵. The other 14 were off by a median factor of about 6,000, and by up to 10¹⁰ or more, nearly all too low, as were all 7 at attractive centres.", "barriers": "Missed. The cross-sections' own had a value for only 11, which missed by 0.02 eV on average, or as much as their size. Of the 16 classical barriers on the curves, 8 were under 0.1 eV, and the rest were 0.12 to 2.3 eV. So a high barrier or a small cross-section here doesn't show that the real capture is slow."}, "known_error": "A random sample, of 69 levels of 25 defects, was repeated in HSE06 in a cell about twice as large, at one k-point. In gaps over 2 eV the levels moved by 0.3% of the gap on average, the relaxation energies by 1.5% of their mean and the barriers by 5% of theirs. In narrower gaps those were 1.3%, 7% and 27%, the last mostly in a few cases. Cross-sections typically moved under twofold, but at worst by over 10⁵ (in Ge). By the later, fuller set of those repeats, about one in nine distances between the minima, and one in seven Huang–Rhys factors, moved by 10% or more. Searching 26 crossings in all coordinates changed their barriers by about 20% of their mean, and lowered 5 by over 0.1 eV. In a small cell, VASP's HSE06 repeated 172 sums of the two relaxation energies to 0.3% of their mean in the wider gaps, and to 0.5% in the narrower. In one more it ended in another electronic state, and was 55% higher. A barrier that rests on an extended curve is rough. Searching 61 defects again, with three times the random moves, found a lower state at 7 of their 183 stable charges (4%).", "definitions": "Q is the mass-weighted distance along the straight line from the higher charge's minimum (x = 0) to the lower's (x = 1). A charge's relaxation energy is its energy at the other's structure above its own minimum. Its phonon energy is from the cell's curvature along Q about that minimum, and its Huang–Rhys factor counts the phonons in its relaxation. A barrier on the curves is the least classical energy at which the two states meet, with the carrier at its band's edge. Tunnelling or a crossing off the line can make a real activation energy far lower, and a repulsive centre's field adds to it. Marcus's is (released − λ)²/4λ, for the mean relaxation energy λ, where the two are within twofold. A capture is inverted if it releases more than the final charge's relaxation energy. Light's energies are vertical ones, between the level and that band's edge. They're given where they lie in the gap and both charges keep the carrier on the defect, and don't show that it glows. A width is at half height, for a Gaussian. It takes one vibration along the line for all those in the cell, and so is narrower than they would give wherever soft and stiff ones both take part. A cross-section is for direct capture by many phonons alone, into one final structure, and is the coefficient over √(3kT/m), with the density-of-states mass. It leaves out capture through excited or hydrogen-like states, other vibrations, Auger capture and light, so a real one can be far larger. The carrier is taken to be in its band, though many oxides trap holes by themselves. A host's atom between the sites, with an empty site beside it, has sometimes just swung aside by about 1 Å, with its bonds whole. A small v is a vacancy.", "band_gap_eV": {"HSE06": 5.77, "DD-r²SCAN": 6.95, "HISS": 6.62, "r²SCAN": 4.99}, "level_above_valence_band_eV": {"HSE06": 5.12, "DD-r²SCAN": 5.81, "HISS": 5.82, "r²SCAN": 4.51}, "distance_between_the_minima_u½Å": {"HSE06": 2.34, "DD-r²SCAN": 2.29, "HISS": 2.39, "r²SCAN": 2.23}, "longest_move_of_an_atom_Å": {"HSE06": 0.23, "DD-r²SCAN": 0.23, "HISS": 0.24, "r²SCAN": 0.22}, "part_of_each_relaxation_energy_from_ions_beyond_the_cell_eV": 0.21, "states": [{"charge": -1, "net_spin_μB": 1, "structure_in_HSE06": "One Zr lies 0.32 Å from a 4-fold site of Si, with 5 N at 2.02 to 2.69 Å.", "relaxation_energy_eV": {"HSE06": 1.55, "DD-r²SCAN": 1.6, "HISS": 1.68, "r²SCAN": 1.47}, "phonon_energy_meV": {"HSE06": 45, "DD-r²SCAN": 46, "HISS": 47, "r²SCAN": 45}, "Huang_Rhys_factor": {"HSE06": 31.0, "DD-r²SCAN": 32.0, "HISS": 33.0, "r²SCAN": 30.0}}, {"charge": -2, "net_spin_μB": 0, "structure_in_HSE06": "One Zr lies 0.34 Å from a 4-fold site of Si, with 5 N at 2.02 to 2.71 Å.", "relaxation_energy_eV": {"HSE06": 1.1, "DD-r²SCAN": 1.18, "HISS": 1.2, "r²SCAN": 1.02}, "phonon_energy_meV": {"HSE06": 46, "DD-r²SCAN": 48, "HISS": 47, "r²SCAN": 46}, "Huang_Rhys_factor": {"HSE06": 21.0, "DD-r²SCAN": 22.0, "HISS": 23.0, "r²SCAN": 19.0}}], "electron_capture": {"reaction": "Zr_Si(-1) + e⁻ → Zr_Si(-2)", "centre": "repulsive", "energy_released_eV": {"HSE06": 0.64, "DD-r²SCAN": 1.14, "HISS": 0.8, "r²SCAN": 0.48}, "barrier_on_the_curves_eV": {"HSE06": 0.07, "DD-r²SCAN": 0.0, "HISS": 0.05}, "Marcus's_barrier_eV": {"HSE06": 0.09, "DD-r²SCAN": 0.01, "HISS": 0.07, "r²SCAN": 0.12}, "absorbed_light_that_frees_the_carrier_eV": {"HSE06": 2.19, "DD-r²SCAN": 2.73, "HISS": 2.48, "r²SCAN": 1.96}, "direct_multiphonon_cross_section_at_300_K_cm²": {"HSE06": 1.3e-17, "DD-r²SCAN": 1.2e-16, "HISS": 2.5e-17, "r²SCAN": 3.6e-18}, "its_range_among_the_hybrids_in_decades": 1.0, "in_HSE06": {"coupling_eV_per_u½Å": 0.077, "coupling_taken_at": "Zr_Si(-2)", "Sommerfeld_factor_at_300_K": 0.0019, "coefficient_at_300_K_cm³_per_s": 1.8e-10, "cross_section_cm²": {"150 K": 1.4e-18, "450 K": 4e-17}, "its_activation_energy_near_300_K_eV": 0.08}}, "hole_capture": {"reaction": "Zr_Si(-2) + h⁺ → Zr_Si(-1)", "centre": "attractive", "energy_released_eV": {"HSE06": 5.12, "DD-r²SCAN": 5.81, "HISS": 5.82, "r²SCAN": 4.51}, "barrier_rests_on_an_extended_curve_in": "HSE06, DD-r²SCAN, HISS and r²SCAN", "barrier_on_the_curves_eV": {"HSE06": "over 2.5", "DD-r²SCAN": "over 2.5", "HISS": "over 2.5"}, "Marcus's_barrier_eV": {"HSE06": "over 2.5", "DD-r²SCAN": "over 2.5", "HISS": "over 2.5", "r²SCAN": 2.12}, "emitted_light_eV": {"HSE06": 3.57, "DD-r²SCAN": 4.22, "HISS": 4.15, "r²SCAN": 3.03}, "its_width_at_0_K_eV": {"HSE06": 0.73, "DD-r²SCAN": 0.75, "HISS": 0.76, "r²SCAN": 0.72}, "doubts_on_the_cross_section": "In HSE06 the capture releases over three times its relaxation energy, where one vibration gives far too little, and other routes usually take over. An attractive centre often captures much faster through its hydrogen-like states.", "direct_multiphonon_cross_section_at_300_K_cm²": {"HSE06": "under 1e-24", "DD-r²SCAN": "under 1e-24", "HISS": "under 1e-24", "r²SCAN": "under 1e-24"}, "in_HSE06": {"coupling_eV_per_u½Å": 0.002, "coupling_taken_at": "Zr_Si(-1)", "Sommerfeld_factor_at_300_K": 41.0}}, "agreement_between_methods": {"the_level_lies": {"in the gap's upper half": "HSE06, DD-r²SCAN, HISS and r²SCAN"}, "the_lower_barrier_on_the_curves_is": {"the electron's": "HSE06, DD-r²SCAN, HISS and r²SCAN"}, "the_electron's_capture_is": {"not inverted": "HSE06, DD-r²SCAN, HISS and r²SCAN"}, "the_hole's_capture_is": {"inverted": "HSE06, DD-r²SCAN, HISS and r²SCAN"}, "range_of_λ_among_the_hybrids_as_percent_of_its_mean": 9}, "atoms_in_HSE06": {"orbital_that_takes_the_carrier": "By Löwdin's projections at x = 0.5 and one k-point, which can make like atoms differ, it has 46% on Zr1 (mostly d), 10% on Si1 (mostly p), 10% on Si2 (mostly p) and 6% on N5 (mostly p), and 3% on the half of the atoms that is furthest from the defect.", "columns": "atom | place at x = 0, in Å from the defect's middle | move to x = 1, in Å | moments at x = 0 and 1, in μB | Bader charges likewise", "nearest_atoms": ["Zr1 | 0.00 0.00 0.00 | 0.03 0.02 0.00 | 0.49 0.00 | 2.09 2.08", "N3 | -0.56 -1.97 0.01 | 0.01 0.00 0.00 | 0.02 0.00 | -2.26 -2.27", "N4 | -1.95 0.83 0.00 | 0.01 0.00 0.00 | 0.02 0.00 | -2.27 -2.27", "Si1 | 1.96 1.59 1.48 | -0.06 -0.09 -0.20 | 0.08 0.00 | 3.17 2.77", "Si2 | 1.96 1.59 -1.48 | -0.06 -0.09 0.20 | 0.08 0.00 | 3.17 2.78", "N5 | 1.87 2.54 0.00 | 0.13 0.16 0.00 | 0.04 0.00 | -2.42 -2.42", "N6 | 3.34 0.55 1.45 | 0.01 -0.01 0.01 | 0.01 0.00 | -2.40 -2.40", "N7 | 3.34 0.55 -1.46 | 0.01 -0.02 -0.01 | 0.01 0.00 | -2.40 -2.40", "N8 | 1.98 2.58 2.94 | -0.01 -0.03 -0.06 | 0.00 0.00 | -2.39 -2.36", "N9 | 1.98 2.58 -2.95 | -0.01 -0.03 0.06 | 0.00 0.00 | -2.39 -2.36", "Si3 | 1.70 4.26 0.00 | 0.04 0.10 0.00 | 0.01 0.00 | 3.18 3.19", "Si4 | 1.90 1.59 4.37 | -0.01 0.00 -0.06 | 0.00 0.00 | 3.19 3.18", "N10 | 1.89 2.54 5.83 | -0.01 -0.01 -0.03 | 0.00 0.00 | -2.39 -2.39"]}, "curves_in_HSE06": {"columns": "x | Q in u½Å | the cell's energy in eV above its own minimum, of Zr_Si(-1) | of Zr_Si(-2). Brackets mark a point that the curve leaves out, as one charge's electrons are changing their state there or before it, and a dash one that wasn't obtained.", "points": ["-1.27 | -2.96 | 2.615 | –", "-0.96 | -2.24 | 1.420 | (2.949)", "-0.65 | -1.52 | 0.623 | 2.104", "-0.33 | -0.77 | 0.151 | 1.435", "0.00 | 0.00 | 0.000 | 0.890", "0.25 | 0.58 | 0.080 | 0.552", "0.50 | 1.17 | 0.321 | 0.274", "0.75 | 1.75 | 0.734 | 0.077", "1.00 | 2.34 | 1.343 | 0.000", "1.35 | 3.15 | 2.570 | 0.194", "1.60 | 3.74 | 3.757 | 0.634", "1.86 | 4.34 | 5.256 | 1.432", "2.11 | 4.93 | (6.980) | 2.633"]}, "host_crystal": {"primitive_cell_Å": ["0.0000 0.0000 -2.9061", "3.8027 -6.5865 0.0000", "-7.6055 0.0000 0.0000"], "supercell_matrix": [[0, 2, 1], [0, 1, -1], [-4, -1, 0]], "nearest_image_Å": 13.2, "means_over_directions_in_r²SCAN": {"optical_permittivity": 4.02, "static_permittivity": 7.75, "mean_longitudinal_optical_phonon_meV": 130}, "masses_of_one_band_and_valley_in_HSE06": {"electron": {"density_of_states": 0.71, "harmonic_mean": 0.47}, "hole": {"density_of_states": 1.0, "harmonic_mean": 0.96}}}, "run_times": ["HSE06 relaxation and search for lower electronic states in our DFT code, 3 runs (168 atoms): 23 to 27 s each on one H200.", "HSE06 in our DFT code: both charges' relaxations, the points of both curves, and the searches for lower electronic states (168 atoms): 167 s on one H200.", "HSE06 relaxation of the perfect supercell, and band edges in the primitive cell, in our DFT code (168 atoms): 27 s on one H200.", "HSE06 electron–phonon couplings with the band edges in our DFT code (168 atoms): 100 s on one H200.", "DD-r²SCAN in our DFT code: both charges' relaxations, the points of both curves, and the searches for lower electronic states (168 atoms): 181 s on one H200.", "DD-r²SCAN relaxation of the perfect supercell, and band edges in the primitive cell, in our DFT code (168 atoms): 17 s on one H200.", "HISS in our DFT code: both charges' relaxations, the points of both curves, and the searches for lower electronic states (168 atoms): 207 s on one H200.", "HISS relaxation of the perfect supercell, and band edges in the primitive cell, in our DFT code (168 atoms): 37 s on one H200.", "r²SCAN in our DFT code: both charges' relaxations, the points of both curves, and the searches for lower electronic states (168 atoms): 567 s on 32 vCPUs (AMD EPYC).", "r²SCAN relaxation of the perfect supercell, and band edges in the primitive cell, in our DFT code (168 atoms): 12 s on 32 vCPUs (AMD EPYC)."]}